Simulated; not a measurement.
{"formula": "Mg2MnTe3", "space_group": "Cc", "property": "Bader charges", "method": {"name": "r²SCAN+rVV10, with Bader's analysis of the density", "program": "our DFT code", "known_error": "In our tests on over 100 crystals, our DFT code's and VASP's mean charges of an element differed by 0.01 e in the median, and by about 0.3 e at most, in perchlorates, where our DFT code's match a calculation with all the electrons."}, "notes": ["Sites are numbered by element in the order of the structure's list, and are given only where an element's atoms differ by 0.05 e or more.", "A Bader charge is not an oxidation state: in a salt it's usually smaller, and in an alloy it also counts how the atoms share the space.", "Our own script averages the atoms' charges, and gives any maximum of the density on a bond between two like atoms of a non-metal or metalloid to those atoms.", "The values leave out spin–orbit coupling.", "The remaining notes are on the crystal's structure and ground state.", "Without a U, the gap in r²SCAN+rVV10 of a compound with moments on an open d shell can be several times too narrow.", "With spin–orbit coupling a gap in r²SCAN+rVV10 is usually too narrow, so it needn't be nearer the real one than the gap without.", "r²SCAN+rVV10 can choose the wrong magnetic order, or give one to a crystal that really has none."], "caution": "The crystal's structure or ground state is in some doubt; see the notes after the results.", "values": {"mean_charges_e": {"Mg": 1.6, "Mn": 0.99, "Te": -1.4}, "charges_of_unlike_sites_e": {"Te1": -1.29, "Te2": -1.45, "Te3": -1.45}, "mean_basin_volumes_Å3": {"Mg": 7.6, "Mn": 17.4, "Te": 54.4}}, "structure": {"cell": {"a": 7.832, "b": 13.558, "c": 7.817, "beta": 109.44}, "sites": [["Mg", "4a", 0, 0.0835, 0], ["Mg", "4a", -0.0004, 0.2514, 0.4998], ["Mn", "4a", 0.4997, 0.0822, 0.5], ["Te", "4a", 0.1217, 0.4197, 0.3702], ["Te", "4a", 0.1229, 0.2532, 0.8773], ["Te", "4a", 0.13, 0.0839, 0.3776]], "relaxed_in": "r²SCAN+rVV10", "starting_structure": "a calculated one from the Alexandria database"}, "ground_state": {"method": "r²SCAN+rVV10", "program": "our DFT code", "energy_above_hull_meV_per_atom": 16, "magnetic_order": "antiferromagnetic"}, "notes_on_the_results": {"notes": ["The remaining notes are on the crystal's structure and ground state.", "The ground state's band edges weren't searched for again with spin–orbit coupling, so its gap with that may be too wide."]}, "run_times": {"this_property": ["Our DFT code, r²SCAN+rVV10 single point with Bader charges (24 atoms, 60 k-points, spin-polarised): 2.6 min on 16 vCPUs (AMD EPYC)."]}}